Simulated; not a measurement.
{"material": "amorphous Ta₂O₅", "defect": "Ni in place of Ta", "method": "These results are calculated by density functional theory, in the hybrid HSE06 unless a key names another functional. The film is modelled by 6 periodic cells, with no surface, which were chosen from 8 for a low energy and a wide gap. First the learned potential PET-MAD-S 1.6 quenched them from the melt at about 70 K/ps, with springs to keep hot anions from pairing. r²SCAN then aged each by keeping whichever of over 100 local disturbances lowered it, and r²SCAN+rVV10 relaxed it to zero stress. Plain r²SCAN then relaxed its atoms once more. Each site is a random Ta atom of a cell. The film only relaxes about the defect, and isn't melted or annealed with it, so an impurity that was there during growth may be bonded otherwise. Our plane-wave PAW DFT code relaxed each charge at fixed volume and spin, first in r²SCAN (500 eV) from distorted starts and from the neighbouring charges' structures, and then in HSE06 (450 eV) from the best of those, and at some sites also from the bond that two holes make in the cell with nothing added, at Γ. Spin–orbit coupling and zero-point motion are left out. Charged cells have Kumagai and Oba's correction, and vertical levels that of Gake et al., both in our own code, with the film's dielectric constants from perturbation theory in r²SCAN, at Γ in one to three of its cells. A carrier that is trapped away from the defect gets a point charge of its own, even in a neutral cell. Where such a neutral has one pair and no spin, the defect's point charge is shifted by the dipole of the ions' moves. With a distant carrier the correction is rough, and can be off by more than the error stated below.", "known_error": "In our tests, mostly on vacancies, H and main-group guests in oxides and nitrides, a site's thermodynamic level in HSE06 moved by 0.05 eV in VASP at the same structures (root mean square), by 0.2 in a cell four times as large, and by 0.2 with 60% more starts, which moved a mean of six sites by 0.1. Most hardly moved, and a few by 1 eV or more. Those starts moved HSE06's vertical levels by 0.4 eV, and formation energies in both HSE06 and r²SCAN by 0.2, apart from two sites in Si₃N₄. Where we compared them, HSE06's gaps of such cells lay from about 1.5 eV under measured ones (SiO₂ and AlN) to about 1 over (Nb₂O₅), so whether a level near an edge is in a real film's gap isn't settled.", "check_against_measurements": "In HSE06, eleven vertical levels in amorphous oxides were 0.9 eV from measured absorption, photoemission and detrapping energies (root mean square), which misses our bar of 0.6, though an absorption also has the attraction that these leave out. The error in a change was 1.2 eV, against 2.1 for predicting none. HSE06's thermodynamic levels in two silicate glasses failed against redox potentials in melts: under 80% of pairs were in order, and changes were worse than predicting none. A melt compensates each charge and these cells don't, and the errors follow the defect's charge, by about 1 eV for each unit.", "definitions": "A level is the Fermi level at which two relaxed charges are equal in energy, whatever barrier lies between them. A vertical level keeps the atoms of its first charge, and has no attraction between electron and hole. Each method's edges are its own highest filled and lowest empty levels of the same cell with nothing added. They can be tail states, and they and the film's own traps can lie on the miscoordinated atoms that a fast quench leaves. U is the level at which a charge gains an electron less that at which it loses one. It is given only at sites where every carrier is on or beside the defect, and the spin on the Ni changes in both steps with no bond between anions made or broken, so its mean needn't be the difference of the mean levels. A carrier counts as spread if under about half of it lies in a sphere of 15 atoms' volume. So small a cell can't hold a shallow, hydrogen-like state. A state with no unpaired electron is spin-restricted. Some vertical levels' final states were also tried with two unpaired electrons, of parallel or opposed spins, and the lowest that is on or beside the defect counts. Each method has its own state of each charge, which is the lowest that it found before any correction, except that one with a spread carrier has to be 0.7 eV lower to count, and one with a carrier trapped elsewhere 0.5 eV. Charges that weren't tried can be lower, as the film itself can trap further carriers. A bond is any contact within 0.45 Å of the covalent radii's sum that no third atom bridges at over 80°. But two cations, or two anions, that have two N or O neighbours in common count as bonded only if they share a filled orbital near the gap. Formation energies have the Fermi level at the method's own valence edge, and exchange atoms with fcc Ni and bcc Ta. They leave out what the glass itself gained, where undoing the defect shows a gain. If the Ni held all the change, its formal valence would be the charge plus 5. An atom's spin or share is that in its Voronoi cell. Where a state lists contacts between the film's cations, two that have an N or O neighbour in common appear only if they share a filled orbital near the gap. A real bond can be missing from that list.", "charges_tried": ["0", "−1", "−2", "−3", "−4"], "site": "1 of 6", "place_angstrom": [8.88, 4.51, 4.22], "bonds_of_the_Ta_that_was_there_in_r2scan": "O at 1.88, O at 1.91, O at 1.94, O at 2.00, O at 2.02, O at 2.05 Å", "the_host_cells_atoms_by_number_of_bonds_in_r2scan": {"O": {"2": 53, "3": 22}, "Ta": {"5": 9, "6": 20, "7": 1}}, "structure_before_relaxing_made_from_the_r2scan_host": {"lattice_angstrom": [[11.413, -0.349, -0.217], [-0.349, 11.32, 0.13], [-0.217, 0.13, 11.125]], "positions_angstrom": {"O1": [8.39, 8.03, 9.64], "O2": [5.21, 3.06, 1.51], "O3": [7.69, 10.3, 8.72], "O4": [4.25, 1.83, 8.13], "O5": [6.27, 1.08, 4.28], "O6": [5.85, 6.81, 9.1], "O7": [4.13, 5.44, 6.31], "O8": [10.69, 1.02, 4.06], "O9": [8.63, 0.53, 6.04], "O10": [5.92, 9.08, 10.5], "O11": [3.2, 9.25, 10.87], "O12": [-0.06, 3.34, 7.17], "O13": [9.57, 10.36, 0.02], "O14": [6.86, 10.73, 1.04], "O15": [0.57, 10.47, 2.25], "O16": [1.5, 1.7, 1.94], "O17": [8.65, 8.27, 1.44], "O18": [6.28, 3.87, 9.94], "O19": [6.14, 5.51, 0.68], "O20": [3.11, 7.39, 8.04], "O21": [9.28, 5.94, 2.8], "O22": [1.87, -0.03, 10.65], "O23": [9.98, 3.54, 9.46], "O24": [7.25, 4.32, 3.04], "O25": [9.88, 3.52, 2.8], "O26": [8.43, 2.85, 4.96], "O27": [3.79, 1.83, 3.54], "O28": [4.26, 0.06, 5.82], "O29": [0.79, 9.4, 8.11], "O30": [2.76, 4.32, 2.14], "O31": [4.85, 0.27, 10.2], "O32": [7.99, 2.65, 7.74], "O33": [5.07, 8.6, 1.82], "O34": [8.62, 4.3, 0.26], "O35": [10.56, 4.83, 5.13], "O36": [10.38, 7.06, 7.51], "O37": [-0.1, 9.56, 10.89], "O38": [4.64, -0.11, 1.82], "O39": [7.36, 7.9, 7.12], "O40": [9.51, 7.58, 5.26], "O41": [2.03, 5.76, 4.74], "O42": [10.84, 8.05, 3.03], "O43": [1.51, 5.67, 7.2], "O44": [3.31, 2.27, -0.01], "O45": [3.38, 6.04, 10.67], "O46": [-0.06, 10.22, 5.11], "O47": [5.37, 9.81, 4.08], "O48": [7.79, 2.05, 1.37], "O49": [1.08, 4.5, 9.56], "O50": [0.58, 5.94, 2.25], "O51": [5.66, 3.14, 6.14], "O52": [4.26, 6.37, 3.05], "O53": [8.23, 5.36, 8.29], "O54": [10.3, 0.76, 1.53], "O55": [6.51, 0.71, 7.27], "O56": [1.75, 1.97, 8.68], "O57": [1.31, 8.18, 5.63], "O58": [0.87, 3.44, 4.14], "O59": [4.16, 7.89, 5.22], "O60": [0.0, 1.75, 10.65], "O61": [-0.08, 3.71, 1.16], "O62": [7.08, 7.5, 3.71], "O63": [2.76, 10.75, 8.67], "O64": [1.24, 7.51, 9.92], "O65": [10.34, 6.47, 0.13], "O66": [8.16, 1.45, 9.95], "O67": [2.15, 7.98, 2.87], "O68": [8.76, 9.84, 3.85], "O69": [7.89, 5.47, 5.55], "O70": [9.85, 9.88, 6.76], "O71": [5.2, 9.53, 7.87], "O72": [10.32, 0.97, 8.2], "O73": [2.59, 10.44, 4.03], "O74": [3.85, 4.58, 8.75], "O75": [2.52, 3.27, 6.22], "Ta76": [1.1, 9.34, 3.69], "Ta77": [3.37, 2.61, 1.91], "Ta78": [4.61, 0.02, 3.74], "Ta79": [1.64, 9.44, 9.86], "Ta80": [-0.04, 2.52, 2.77], "Ta81": [3.16, 1.22, 9.7], "Ta82": [5.29, 7.96, 3.55], "Ta83": [5.01, 10.03, 0.52], "Ta84": [5.13, 5.49, 10.12], "Ta85": [-0.27, 8.85, 6.7], "Ta86": [9.63, 10.88, 5.09], "Ta87": [9.72, 8.22, -0.1], "Ta88": [4.08, 3.7, 7.03], "Ta89": [6.92, 3.82, 1.33], "Ta90": [2.92, 6.97, 6.23], "Ta91": [0.11, 2.85, 9.08], "Ta92": [0.8, 4.33, 5.88], "Ta93": [10.36, 4.92, 1.32], "Ta94": [4.39, 11.24, 7.65], "Ta95": [8.16, 3.8, 9.28], "Ta96": [2.38, 6.06, 2.94], "Ta97": [8.63, 6.63, 6.84], "Ta98": [8.56, 0.57, 0.56], "Ta99": [8.53, 0.69, 8.09], "Ta100": [6.61, 8.67, 8.83], "Ta101": [0.32, 0.05, 0.55], "Ta102": [9.0, 7.9, 3.32], "Ta103": [2.12, 6.02, 9.21], "Ta104": [7.01, 1.89, 5.72], "Ni105": [8.88, 4.51, 4.22]}}, "gap_in_hse06_ev": 4.85, "gap_in_r2scan_ev": 3.75, "levels": [{"charges": "0/−1", "above_valence_edge_in_hse06_ev": 1.6, "below_conduction_edge_in_hse06_ev": 3.25, "above_valence_edge_in_r2scan_ev": 0.09, "notes_on_hse06": ["Here a carrier lies mainly on the film's atoms beyond the defect's first neighbours at charge 0, in a trap that the film has anyway or that the defect made."]}, {"charges": "−1/−2", "above_valence_edge_in_hse06_ev": 1.6, "below_conduction_edge_in_hse06_ev": 3.26, "above_valence_edge_in_r2scan_ev": 1.43}, {"charges": "−2/−3", "above_valence_edge_in_hse06_ev": 2.36, "below_conduction_edge_in_hse06_ev": 2.49, "above_valence_edge_in_r2scan_ev": 2.01}, {"charges": "−3/−4", "above_valence_edge_in_hse06_ev": 4.76, "below_conduction_edge_in_hse06_ev": 0.09, "above_valence_edge_in_r2scan_ev": 3.96, "notes_on_hse06": ["Here a carrier lies mainly on the film's atoms beyond the defect's first neighbours at charge −4, in a trap that the film has anyway or that the defect made."]}, {"charges": "0/−2", "above_valence_edge_in_hse06_ev": 1.6, "below_conduction_edge_in_hse06_ev": 3.25, "above_valence_edge_in_r2scan_ev": 0.76, "notes_on_hse06": ["Here a carrier lies mainly on the film's atoms beyond the defect's first neighbours at charge 0, in a trap that the film has anyway or that the defect made."]}], "vertical_levels": [{"from_charge": "−1", "to_charge": "−2", "above_valence_edge_in_hse06_ev": 2.74, "below_conduction_edge_in_hse06_ev": 2.12}, {"from_charge": "−2", "to_charge": "−1", "above_valence_edge_in_hse06_ev": 0.38, "below_conduction_edge_in_hse06_ev": 4.48}, {"from_charge": "−2", "to_charge": "−3", "above_valence_edge_in_hse06_ev": 3.66, "below_conduction_edge_in_hse06_ev": 1.19}, {"from_charge": "−3", "to_charge": "−2", "above_valence_edge_in_hse06_ev": 1.18, "below_conduction_edge_in_hse06_ev": 3.67}], "u_by_charge_in_hse06_ev": {"−2": 0.76}, "states_in_hse06": [{"charge": "0", "unpaired_electrons": 1, "carriers": "some trapped elsewhere in the film", "lowest_of_the_charges_tried_at_fermi_levels": "below 1.60 eV", "formation_energy_in_r2scan_ev": 10.09, "correction_included_in_hse06_ev": 0.06, "bonds_of_the_added_Ni": "O at 1.80, O at 1.80, O at 1.90, O at 1.98, O at 2.00, O at 2.07 Å", "new_bonds_between_anions": ["O50–O61 at 1.45 Å"], "atoms_with_most_spin": [{"atom": "Ni105", "spin": 0.9}], "trapped_pairs": [{"what": "two holes, in a new bond", "mainly_on": [{"atom": "O50", "from_the_added_atom_angstrom": 3.9, "bonds": "O at 1.45, Ta at 2.06, Ta at 2.15 Å"}, {"atom": "O61", "from_the_added_atom_angstrom": 4.1, "bonds": "O at 1.45, Ta at 2.04, Ta at 2.38 Å"}]}], "other_minima": [{"uncorrected_energy_over_this_in_hse06_ev": 0.59, "unpaired_electrons": 1}, {"uncorrected_energy_over_this_in_hse06_ev": 0.93, "unpaired_electrons": 1, "carriers": "on or beside the defect"}, {"uncorrected_energy_over_this_in_hse06_ev": 1.01, "unpaired_electrons": 1, "carriers": "on or beside the defect"}, {"uncorrected_energy_over_this_in_hse06_ev": 1.16, "unpaired_electrons": 3}, {"uncorrected_energy_over_this_in_hse06_ev": 1.43, "unpaired_electrons": 3, "carriers": "on or beside the defect"}, {"uncorrected_energy_over_this_in_hse06_ev": 1.54, "unpaired_electrons": 3, "carriers": "on or beside the defect"}], "unpaired_electrons_tried_in_either_method": [1, 3, 5], "starts": {"HSE06": 8, "r²SCAN": 16}, "largest_force_ev_per_angstrom": 0.04, "relaxed_positions_of_atoms_that_moved_over_0.15_angstrom": {"O2": [5.15, 2.92, 1.72], "O3": [7.75, 10.22, 8.59], "O16": [1.33, 1.79, 1.94], "O18": [6.29, 3.89, 9.79], "O19": [5.96, 5.37, 0.64], "O23": [9.9, 3.45, 9.61], "O27": [3.58, 1.62, 3.56], "O39": [7.46, 7.7, 7.15], "O42": [10.78, 8.14, 2.9], "O50": [0.59, 5.48, 2.05], "O53": [8.36, 5.27, 8.18], "O54": [10.23, 0.9, 1.52], "O61": [0.26, 4.24, 1.36], "O65": [10.36, 6.58, 0.3], "O67": [1.85, 7.75, 2.75], "O69": [8.01, 5.42, 5.34], "O73": [2.74, 10.13, 3.92], "Ta80": [-0.15, 2.53, 2.96], "Ta87": [9.68, 8.34, 0.0], "Ta89": [6.79, 3.77, 1.4], "Ta92": [0.69, 4.45, 5.91], "Ta93": [10.0, 5.05, 1.32], "Ta97": [8.74, 6.47, 6.65]}}, {"charge": "−1", "unpaired_electrons": 0, "carriers": "on or beside the defect", "formation_energy_in_r2scan_ev": 10.18, "correction_included_in_hse06_ev": 0.2, "bonds_of_the_added_Ni": "O at 1.78, O at 1.82, O at 1.82, O at 1.84, O at 1.87, O at 1.88 Å", "other_minima": [{"uncorrected_energy_over_this_in_hse06_ev": 0.66, "unpaired_electrons": 2}, {"uncorrected_energy_over_this_in_hse06_ev": 1.72, "unpaired_electrons": 0, "carriers": "some trapped elsewhere in the film"}], "unpaired_electrons_tried_in_either_method": [0, 2, 4], "starts": {"HSE06": 3, "r²SCAN": 14}, "largest_force_ev_per_angstrom": 0.026, "relaxed_positions_of_atoms_that_moved_over_0.15_angstrom": {"O24": [7.39, 4.36, 3.07], "O26": [8.41, 3.04, 4.95], "O39": [7.39, 7.74, 7.12], "O69": [8.0, 5.47, 5.35], "Ta97": [8.68, 6.52, 6.69], "Ta104": [7.1, 2.03, 5.71]}}, {"charge": "−2", "unpaired_electrons": 1, "carriers": "on or beside the defect", "lowest_of_the_charges_tried_at_fermi_levels": "above 1.60 eV and below 2.36 eV", "formation_energy_in_r2scan_ev": 11.6, "correction_included_in_hse06_ev": 0.53, "bonds_of_the_added_Ni": "O at 1.80, O at 1.81, O at 1.83, O at 1.92, O at 1.99, O at 2.23 Å", "atoms_with_most_spin": [{"atom": "Ni105", "spin": 0.9}], "other_minima": [{"uncorrected_energy_over_this_in_hse06_ev": 0.49, "unpaired_electrons": 3}], "unpaired_electrons_tried_in_either_method": [1, 3], "starts": {"HSE06": 2, "r²SCAN": 13}, "largest_force_ev_per_angstrom": 0.023, "relaxed_positions_of_atoms_that_moved_over_0.15_angstrom": {"O2": [5.15, 3.15, 1.39], "O3": [7.75, 10.23, 8.57], "O10": [5.91, 9.1, 10.33], "O15": [0.64, 10.6, 2.22], "O16": [1.49, 1.9, 2.15], "O18": [6.3, 3.91, 9.79], "O26": [8.33, 3.05, 4.95], "O35": [10.45, 5.04, 5.51], "O39": [7.54, 7.7, 7.13], "O42": [10.83, 8.2, 2.94], "O44": [3.23, 2.13, 0.06], "O53": [8.41, 5.29, 8.2], "O58": [0.67, 3.57, 4.23], "O69": [7.93, 5.51, 5.32], "O71": [5.28, 9.5, 7.73], "Ta92": [0.61, 4.47, 5.93], "Ta97": [8.81, 6.44, 6.62], "Ta100": [6.67, 8.59, 8.67], "Ni105": [8.81, 4.54, 4.07]}}, {"charge": "−3", "unpaired_electrons": 2, "carriers": "on or beside the defect", "lowest_of_the_charges_tried_at_fermi_levels": "above 2.36 eV and below 4.76 eV", "formation_energy_in_r2scan_ev": 13.62, "correction_included_in_hse06_ev": 0.99, "bonds_of_the_added_Ni": "O at 1.91, O at 1.95, O at 1.99, O at 2.03, O at 2.08, O at 2.09 Å", "atoms_with_most_spin": [{"atom": "Ni105", "spin": 1.73}], "unpaired_electrons_tried_in_either_method": [0, 2], "starts": {"HSE06": 1, "r²SCAN": 11}, "largest_force_ev_per_angstrom": 0.016, "relaxed_positions_of_atoms_that_moved_over_0.15_angstrom": {"O18": [6.26, 3.89, 9.79], "Ta102": [9.04, 7.75, 3.34]}}, {"charge": "−4", "unpaired_electrons": 3, "carriers": "some trapped elsewhere in the film", "lowest_of_the_charges_tried_at_fermi_levels": "above 4.76 eV", "formation_energy_in_r2scan_ev": 17.58, "correction_included_in_hse06_ev": 1.46, "bonds_of_the_added_Ni": "O at 1.92, O at 1.96, O at 1.99, O at 2.03, O at 2.07, O at 2.09 Å", "atoms_with_most_spin": [{"atom": "Ni105", "spin": 1.73}, {"atom": "Ta99", "spin": 0.4, "from_the_added_atom_angstrom": 5.4, "bonds": "O at 1.84, O at 1.91, O at 2.07, O at 2.07, O at 2.10, O at 2.10 Å"}, {"atom": "Ta104", "spin": 0.23, "from_the_added_atom_angstrom": 3.5, "bonds": "O at 1.75, O at 1.93, O at 1.95, O at 2.15, O at 2.15, O at 2.26 Å"}], "other_minima": [{"uncorrected_energy_over_this_in_hse06_ev": 0.29, "unpaired_electrons": 3}, {"uncorrected_energy_over_this_in_hse06_ev": 0.29, "unpaired_electrons": 1}], "unpaired_electrons_tried_in_either_method": [1, 3], "starts": {"HSE06": 5, "r²SCAN": 11}, "largest_force_ev_per_angstrom": 0.041, "relaxed_positions_of_atoms_that_moved_over_0.15_angstrom": {"O9": [8.52, 0.31, 5.94], "O32": [7.88, 2.74, 7.78], "O35": [10.68, 4.93, 5.13], "O60": [-0.09, 1.68, 10.54], "O72": [10.26, 1.12, 8.02], "Ta102": [9.08, 7.74, 3.33], "Ta104": [7.16, 1.97, 5.79]}}]}